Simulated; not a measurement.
{"formula": "NbO2", "space_group": "I4_1/a", "property": "a dopant's or impurity's charge states, levels and formation energy", "of": {"defect": "interstitial Cl"}, "series": ["Guests between the atoms in NbO2 (I4_1/a)", "Cl between the atoms in different crystals"], "results": {"r²SCAN": {"method": {"name": "r²SCAN supercell at one k-point, searched from several starting structures in PBEsol, corrected for its size, and set against HSE06's band edges", "program": "VASP 6.6.1 for the supercells and the alignment of the band edges, and our DFT code for the host's permittivities, gap in HSE06 and competing phases, with our own scripts for the search, the relaxations and the size correction", "known_error": "As it's run here, against 10 measured levels of interstitials (all in Si or Ge), this method was 0.08 eV off on average, or 7% of the gap (18% at worst), where guessing mid-gap is 27% off. Any that it didn't find in the gap (2) count as at its edge. That passed our mark. The tests of the method as it's run here weren't blind: the calculation, and our rules for which values count, were refined after results on those cases had been seen, though nothing was fitted to them. Formation energies were checked only for 8 interstitial 3d metals in Si, and were 0.43 eV (16%) from measured ones on average, and mostly too low.", "formation_energies": "They are VASP's, and aren't shifted to our DFT code's, since no repeat in that code gave one. Only one of the host's elements is set by our DFT code's formation energy of the host. VASP's PAW files here are lighter, and on 247 binary compounds such files' formation energies differed from our DFT code's by 2% on average, but by up to 0.6 eV an ion in oxides."}, "values": {"stable_charges": null, "transition_levels": null, "formation_energy_with_fermi_level_at_valence_band_top_eV": null, "formation_energy_with_fermi_level_in_mid_gap_eV": null}}, "HSE06": {"method": {"name": "HSE06 supercell at one k-point, with the atoms relaxed from where r²SCAN left them after a search in PBEsol, and also from where the other hybrid did, and corrected for its size", "program": "Our DFT code, after the semilocal runs in VASP 6.6.1, with our own scripts for the search, the relaxations and the size correction", "known_error": "As it's run here, against 9 measured levels of interstitials (all in Si or Ge), this method was 0.13 eV off on average, or 12% of the gap (28% at worst), where guessing mid-gap is 26% off. Any that it didn't find in the gap (2) count as at its edge. That missed our pass mark, since it lacked over a fifth of the levels. It gave no value for 1 more. The tests of the method as it's run here weren't blind: the calculation, and our rules for which values count, were refined after results on those cases had been seen, though nothing was fitted to them."}, "values": {"stable_charges": null, "transition_levels": null}}, "DD-RSH-CAM": {"method": {"name": "DD-RSH-CAM supercell at one k-point, with the atoms relaxed from where r²SCAN left them after a search in PBEsol, and also from where the other hybrid did, and corrected for its size", "program": "Our DFT code, after the semilocal runs in VASP 6.6.1, with our own scripts for the search, the relaxations and the size correction", "known_error": "As it's run here, against 9 measured levels of interstitials (all in Si or Ge), this method was 0.23 eV off on average, or 20% of the gap (54% at worst), and mostly too high, where guessing mid-gap is 26% off. Any that it didn't find in the gap (2) count as at its edge. That missed our pass mark, since it lacked over a fifth of the levels. It gave no value for 1 more. The tests of the method as it's run here weren't blind: the calculation, and our rules for which values count, were refined after results on those cases had been seen, though nothing was fitted to them."}, "values": {"stable_charges": null, "transition_levels": null}}}, "agreement": "No functional gave this defect settled charges or levels, so there are none to compare.", "explaining_quantities": {"about": "These are for the first supercell, and the charges that came out stable, except those whose energy is only an estimate. Each functional relaxes from the last one's structure, and stops once it's predicted to gain under 8 meV more (16 in r²SCAN, after its first step), so distances may be a few hundredths of an Å off its own minimum, or still the last one's. One k-point can split bonds that should be equal, by as much as 6% for a soft centre in a narrow gap, and so a splitting of that size doesn't show a real distortion. A guest's move off its site may be false too. Orbitals are Kohn–Sham ones at the supercell's one k-point, which misses the band edges, and count from that functional's own valence-band top with no correction for the cell's charge, so they aren't transition levels. The nearest atoms needn't all be bonded.", "host_band_edges_on_r²SCAN's_structure_with_the_mean_potentials_aligned": {"r²SCAN": {"valence_band_top_eV": 0.0, "conduction_band_bottom_eV": 0.7}, "HSE06": {"valence_band_top_eV": -0.5, "conduction_band_bottom_eV": 1.0}}, "r²SCAN": {"moments_and_shares": "within VASP's atomic spheres", "by_charge": {"+7": {"is_settled": false, "nearest_atoms_Å": {"Nb": [2.42, 2.42, 2.55], "O": [2.63, 2.69, 2.69, 2.7, 2.72, 2.88, 2.91, 2.95]}, "largest_move_of_a_host_atom_Å": 2.28, "the_cell's_moment_μB": 0, "highest_filled_orbital": {"eV": 0.34, "percent_on_the_guest": 0}, "lowest_empty_orbital": {"eV": 0.8, "percent_on_the_guest": 0}}, "+3": {"is_settled": false, "nearest_atoms_Å": {"Nb": [2.38, 2.45, 2.58, 2.66], "O": [2.41, 2.48, 2.57, 2.6, 2.63, 2.79]}, "largest_move_of_a_host_atom_Å": 1.11, "the_cell's_moment_μB": 0, "highest_filled_orbital": {"eV": 0.23, "percent_on_the_guest": 0}, "lowest_empty_orbital": {"eV": 0.75, "percent_on_the_guest": 0}}, "+1": {"is_settled": false, "nearest_atoms_Å": {"Nb": [2.39, 2.45, 2.47], "O": [2.43, 2.57, 2.57, 2.62, 2.64, 2.66]}, "largest_move_of_a_host_atom_Å": 1.35, "the_cell's_moment_μB": 0, "highest_filled_orbital": {"eV": 0.27, "percent_on_the_guest": 0}, "lowest_empty_orbital": {"eV": 0.78, "percent_on_the_guest": 0}}, "-1": {"is_settled": false, "nearest_atoms_Å": {"O": [2.38, 2.49, 2.54, 2.56, 2.64, 2.65], "Nb": [2.38, 2.48, 2.52, 2.55]}, "largest_move_of_a_host_atom_Å": 1.11, "the_cell's_moment_μB": 0, "highest_filled_orbital": {"eV": 0.16, "percent_on_the_guest": 0}, "lowest_empty_orbital": {"eV": 0.61, "percent_on_the_guest": 0}}}}, "HSE06": {"moments_and_shares": "Hirshfeld's and Voronoi's, in our DFT code", "by_charge": {"+7": {"is_settled": false, "nearest_atoms_Å": {"Nb": [2.42, 2.43, 2.54], "O": [2.65, 2.72, 2.74, 2.78, 2.82, 2.89, 2.96, 2.97]}, "largest_move_of_a_host_atom_Å": 2.42, "the_cell's_moment_μB": 0, "highest_filled_orbital": {"eV": 0.53, "percent_on_the_guest": 0}, "lowest_empty_orbital": {"eV": 1.67, "percent_on_the_guest": 0}}, "+1": {"is_settled": false, "nearest_atoms_Å": {"O": [2.37, 2.56, 2.63, 2.64, 2.67, 2.68], "Nb": [2.4, 2.49, 2.51]}, "largest_move_of_a_host_atom_Å": 1.44, "the_cell's_moment_μB": 0, "highest_filled_orbital": {"eV": 0.16, "percent_on_the_guest": 0}, "lowest_empty_orbital": {"eV": 1.59, "percent_on_the_guest": 0}}, "-1": {"is_settled": false, "nearest_atoms_Å": {"O": [2.36, 2.56, 2.56, 2.62, 2.63, 2.63], "Nb": [2.41, 2.49, 2.49, 2.74]}, "largest_move_of_a_host_atom_Å": 1.3, "the_cell's_moment_μB": 0, "highest_filled_orbital": {"eV": 0.28, "percent_on_the_guest": 0}, "lowest_empty_orbital": {"eV": 1.45, "percent_on_the_guest": 1}}}}, "DD-RSH-CAM": {"moments_and_shares": "Hirshfeld's and Voronoi's, in our DFT code", "by_charge": {"+7": {"is_settled": false, "nearest_atoms_Å": {"Nb": [2.42, 2.44, 2.55], "O": [2.66, 2.73, 2.76, 2.79, 2.83, 2.89, 2.97, 2.99]}, "largest_move_of_a_host_atom_Å": 2.45, "the_cell's_moment_μB": 0, "highest_filled_orbital": {"eV": 0.49, "percent_on_the_guest": 0}, "lowest_empty_orbital": {"eV": 1.71, "percent_on_the_guest": 0}}, "+4": {"is_settled": false, "nearest_atoms_Å": {"O": [2.38, 2.58, 2.59, 2.64, 2.65, 2.66], "Nb": [2.44, 2.5, 2.53]}, "largest_move_of_a_host_atom_Å": 1.42, "the_cell's_moment_μB": 1, "moment_on_the_guest_μB": 0.04, "highest_filled_orbital": {"eV": 0.21, "percent_on_the_guest": 1}, "lowest_empty_orbital": {"eV": 1.63, "percent_on_the_guest": 0}}, "+1": {"is_settled": false, "nearest_atoms_Å": {"O": [2.37, 2.57, 2.63, 2.64, 2.67, 2.68], "Nb": [2.39, 2.5, 2.52]}, "largest_move_of_a_host_atom_Å": 1.46, "the_cell's_moment_μB": 0, "highest_filled_orbital": {"eV": 0.15, "percent_on_the_guest": 0}, "lowest_empty_orbital": {"eV": 1.61, "percent_on_the_guest": 0}}, "-1": {"is_settled": false, "nearest_atoms_Å": {"O": [2.36, 2.57, 2.57, 2.62, 2.63, 2.63], "Nb": [2.41, 2.49, 2.5, 2.8]}, "largest_move_of_a_host_atom_Å": 1.34, "the_cell's_moment_μB": 0, "highest_filled_orbital": {"eV": 0.27, "percent_on_the_guest": 0}, "lowest_empty_orbital": {"eV": 1.5, "percent_on_the_guest": 1}}}}}, "structure": {"host": {"relaxed_in": "r²SCAN", "relaxed_by": "our DFT code", "origin_choice": 2, "cell": {"a": 13.726, "c": 5.99}, "sites": [["Nb", "16f", 0.114, 0.1244, 0.4736], ["Nb", "16f", 0.1251, 0.3845, 0.2206], ["O", "16f", 0.0127, 0.3742, 0.9898], ["O", "16f", 0.0259, 0.3757, 0.5032], ["O", "16f", 0.1251, 0.0129, 0.2573], ["O", "16f", 0.125, 0.0239, 0.7486]], "starting_structure": "a measured one from the Crystallography Open Database"}, "defect_in_r²SCAN": {"supercell_vectors_Å": [[-6.863, -6.863, -2.995], [-6.863, 6.863, -2.995], [0.0, 0.0, -11.981]], "the_16_nearest_atoms_from_the_guest_by_charge_Å": {"+7, not settled": [["Nb", 1.58, 0.61, -1.73], ["Nb", -2.2, 1.0, 0.13], ["Nb", 1.8, 0.49, 1.74], ["O", -0.97, 1.85, 1.59], ["O", -2.17, -0.79, -1.38], ["O", -2.07, -0.69, 1.58], ["O", 1.66, -1.53, -1.48], ["O", 1.59, -1.56, 1.56], ["O", -0.49, -2.84, -0.03], ["O", 2.86, 0.48, 0.07], ["O", -0.05, 0.49, -2.91], ["O", 1.43, 2.53, -1.22], ["O", -1.94, 1.96, -1.57], ["O", 0.29, 0.41, 3.14], ["O", 1.6, 2.42, 1.56], ["Nb", 1.59, -2.96, -0.09]], "+3, not settled": [["Nb", -1.84, 1.41, 0.55], ["O", 1.89, -0.69, -1.32], ["Nb", 1.5, 1.45, -1.28], ["O", 0.31, 2.44, 0.29], ["O", -2.27, -0.1, -1.19], ["Nb", 1.28, 1.35, 1.78], ["O", -0.63, -2.5, 0.33], ["O", 1.64, -0.65, 1.94], ["Nb", 1.38, -2.2, 0.58], ["O", -2.0, -0.23, 1.93], ["O", -0.01, 1.32, -2.68], ["Nb", -1.96, -2.09, -1.29], ["O", 2.81, 1.37, 0.35], ["O", -0.42, -2.0, -2.64], ["Nb", -2.09, 1.35, -2.46], ["Nb", -1.94, -2.22, 1.95]], "+1, not settled": [["Nb", -1.07, 2.12, -0.19], ["O", -2.3, -0.78, -0.11], ["Nb", -1.23, -1.61, 1.38], ["Nb", -0.97, -1.74, -1.46], ["O", 0.35, 1.99, 1.59], ["O", 0.85, -1.91, 1.5], ["O", 0.55, 1.99, -1.61], ["O", 2.63, 0.2, -0.1], ["O", 1.08, -1.83, -1.6], ["Nb", 2.39, -1.81, 0.14], ["O", -0.98, -0.17, -2.86], ["Nb", 2.27, 1.76, 1.33], ["O", -1.06, -0.32, 2.98], ["O", -2.37, 1.72, 1.46], ["Nb", 2.52, 1.8, -1.35], ["O", -1.15, -3.19, 0.03]], "-1, not settled": [["O", -2.36, 0.29, -0.05], ["Nb", -1.35, -1.95, -0.23], ["Nb", -1.25, 1.45, 1.58], ["O", 0.75, 1.73, 1.62], ["Nb", -1.31, 1.4, -1.64], ["O", 0.69, 1.76, -1.7], ["Nb", 2.18, 1.29, -0.25], ["O", 2.46, -0.72, 0.0], ["O", 0.26, -2.08, -1.61], ["O", 0.11, -2.21, 1.46], ["O", -1.24, -0.12, 2.84], ["O", -1.37, 2.79, -0.03], ["Nb", 2.03, -2.07, 1.61], ["O", -1.19, -0.11, -3.11], ["Nb", 2.33, -2.01, -1.67], ["O", 2.15, -0.48, 2.85]]}}}, "notes": {"on all the methods": ["Charges from +7 to −1 were calculated, in a supercell of 96 atoms whose images lie 10.2 Å apart. There, at one mean-value k-point, away from Γ, VASP relaxed 124 defect structures with PBEsol, and then, with r²SCAN, the best at each charge that the defect held. A relaxation stops, often at its first step in the second functional, once it is predicted to gain under 4 meV more in the first or 8 meV in the second (16 after its first step), and that gain is counted. One that runs out of steps may have up to 50 meV left. The size correction (after Kumagai and Oba) uses a static permittivity of 22 to 36 by axis.", "Only its likeliest places were calculated, so a lower one may have been missed.", "A guest that takes a host atom's site, and leaves that atom between the others, can count as this defect too, but the search often misses such forms. The values aren't compared with those of the two as separate defects, which may cost less.", "At a charge of +7 it has in effect taken one O's site in the first supercell, so the atom without a site is the host's.", "Only the nearest neighbours are listed, so longer bonds may be left out.", "Every value leaves out spin–orbit coupling, which in r²SCAN hardly changes the host's gap.", "The host was relaxed with its symmetry kept. On a coarser k-mesh that both codes took, VASP's gap with the supercell's PAW files differs from our DFT code's in HSE06 by −0.031 eV (−2.1%).", "DD-RSH-CAM's share of exact exchange comes from the electronic permittivity in r²SCAN, and wasn't made self-consistent. Fitted to the screening in the random-phase approximation on r²SCAN's bands, its inverse range is 1.37 Å⁻¹.", "The search can miss a lower structure. In the quickest 59 settled defects of a random sample, twelve further random starting structures at each charge that they held lowered the least energy at some Fermi level by over 0.1 eV in 8, in r²SCAN's first supercell, and by up to 1.3 eV (26% of that gap). This record's search had no such random structures.", "These energies are the first supercell's alone, at one k-point. ", "To scale any error here, 0.1 eV is 6.7% of this crystal's gap in HSE06. The tests and other runs of ours that the methods' notes cite mostly used earlier builds of the programs."], "on r²SCAN": ["The band edges are HSE06's, by our DFT code, 1.5 eV apart, with the top placed by VASP. Aligned by the mean electrostatic potential, HSE06's valence-band top lies 0.50 eV below r²SCAN's, and its conduction-band bottom 0.31 eV above r²SCAN's, whose gap is 0.70 eV with the supercell's settings. Unless it is said below, a deep level stays put while those edges move, so its depth changes by that edge's shift.", "The defect's levels aren't settled, since the perfect crystal itself gains by the distortion that the defect sets off.", "What follows is what came out all the same, and none of it is settled. Started from the distortion around one of the defect's states, the perfect supercell falls by 0.13 eV in PBEsol, and each state's energy may hold a gain of that kind. As the Fermi level rises through the gap, the defect's charge goes from +7 to +3, then +1, then −1. (+7/+3) isn't settled: at a charge of +6, its electron might trap itself in so polar a crystal, and no distortion that would trap it was calculated. Whatever that state's energy, the charges +7 and +5 cross 1.20 eV above the valence-band top and 0.30 eV below the conduction-band bottom. The charge of +3 may not be stable at all, since the state at a charge of +6 may lie lower. (+3/+1) isn't settled: at a charge of +2, its electron might trap itself in so polar a crystal, and no distortion that would trap it was calculated. Whatever that state's energy, the charges +3 and +1 cross 0.97 eV above the valence-band top and 0.53 eV below the conduction-band bottom. The charge of +1 may not be stable at all, since the state at a charge of +2 may lie lower. (+1/−1) isn't settled: at a charge of 0, no sure result came of the search for a distortion that traps its electron. Whatever that state's energy, the charges +1 and −1 cross 1.01 eV above the valence-band top and 0.49 eV below the conduction-band bottom, so the donor level is at least that deep. The charge of −1 may not be stable at all, since the state at a charge of 0 may lie lower. At a charge of +7 the electron has a wide orbital made of the band's own states, so that electron's energy is counted from the conduction-band bottom, and moves with it from r²SCAN to HSE06.", "At a charge of −1, it has 4 Nb at 2.38 to 2.55 Å and 6 O at 2.38 to 2.65 Å, and one O atom has moved 1.1 Å away from it. At a charge of +1, it has 3 Nb at 2.39 to 2.47 Å and 6 O at 2.43 to 2.66 Å, and one O atom has moved 1.4 Å away from it. At a charge of +3, it has 4 Nb at 2.38 to 2.66 Å and 6 O at 2.41 to 2.79 Å, and one O atom has moved 1.1 Å away from it. At a charge of +7, it has 3 Nb at 2.42 to 2.55 Å and 7 O at 2.63 to 2.91 Å, and one O atom has moved 2.3 Å away from it.", "At a charge of +5 it can rearrange, but the best such structure that was found misses being stable by 0.79 eV where it comes nearest: it has 7 O at 2.40 to 2.87 Å and 4 Nb at 2.46 to 2.59 Å, and one O atom has moved 1.0 Å away from it.", "Formation energy, not settled: 3.71 eV with the Fermi level in mid-gap (−1.54 eV at the valence-band top and 4.14 eV at the conduction-band bottom), under the conditions of growth that favour the defect most, with a chemical potential, counted from the element at 0 K, of −1.73 eV for Cl, in equilibrium with solid NbOCl₂ from the Materials Project and solid Nb₁₂O₂₉ from the Materials Project. Where the energy is below zero, the defect would form until it had moved the Fermi level.", "At a charge of +7 the correction for the cell's size is 1.8 eV. It takes the charge as a point, and hasn't been tested here at so high a charge, so what rests on that state is less sure than usual. No sure result came of the search for a distortion that traps an electron at a charge of +1, so a lower state at a charge of 0 may have been missed.", "These further numbers aren't settled. States at a charge of +6, +2 and 0 aren't counted, since a carrier might trap itself more deeply. If they are counted, then by r²SCAN's own states, at +7, +6, +5, +4, +3, +2, +1, 0 and −1, (+7/+3) lies 0.70 eV below the conduction-band bottom, the metastable (+3/+2) lies 0.47 eV below the conduction-band bottom, the metastable (+7/+6) lies 0.36 eV below the conduction-band bottom and the metastable (+1/0) lies 0.23 eV below the conduction-band bottom. A carrier in a wide orbital is counted from its band edge there, and moves with it from r²SCAN to HSE06. The energy of so spread an electron depends on the cell. At its one k-point, the perfect crystal's lowest empty level lies 0.05 eV above the conduction-band bottom.", "The chemical potentials rest on energies at 0 K in r²SCAN, by our DFT code, of the elements, the host and any competing phases, each relaxed within its symmetry and searched for lower magnetic states in small cells. Those phases were picked from lists of known and predicted crystals by earlier calculations and learned potentials' estimates, so one may have been missed. Unmeasured cells that seem to be only the host with a little of the guest weren't counted.", "The potentials depend on a compound of which our lists have no measured structure. If it isn't really so stable, the defect would usually cost less.", "By these energies, which may misrank them, this crystal lies at least 3 meV per atom above another form of its formula. Competing phases that are at least four fifths that formula were raised by as much for that part of their atoms, or that difference would count many times over."], "on HSE06": ["The defect's levels aren't settled, since the perfect crystal itself gains by the distortion that the defect sets off. What follows is what came out all the same, and none of it is settled. Started from the distortion around one of the defect's states, the perfect supercell falls by 0.13 eV in PBEsol, and each state's energy may hold a gain of that kind.", "Our DFT code then relaxed the perfect cell and ten of the defect's structures in HSE06, on the same lattice. The perfect cell's atoms moved by up to 0.03 Å, which gained 0.30 eV, and the defect's structures were given the same moves beforehand. The valence-band top and the gap of 1.50 eV are HSE06's by our DFT code for the crystal's own cell, whose atoms were relaxed likewise, but on a k-mesh and with its symmetry kept. That hardly changed the gap.", "At each structure's end our DFT code searched for a lower electronic state, with the net spin free. The atoms were held in that search, so it can miss a state that is lower only once they have moved. For the states that count it found none more than 0.03 eV lower.", "At a charge of +3 the defect was also relaxed from the structure and spin that it has in DD-RSH-CAM, which gave the state that counts, whose gain on relaxing is from there.", "As the Fermi level rises through the gap, the defect's charge goes from +7 to +1, then −1. (+7/+1) isn't settled: at a charge of +6, its electron might trap itself in so polar a crystal, and no distortion that would trap it was calculated. Whatever that state's energy, the charges +7 and +5 cross 1.20 eV above the valence-band top and 0.30 eV below the conduction-band bottom. The charge of +1 may not be stable at all, since the state at a charge of +2 may lie lower. (+1/−1) isn't settled: at a charge of 0, no sure result came of the search for a distortion that traps its electron. Whatever that state's energy, the charges +1 and −1 cross 1.10 eV above the valence-band top and 0.40 eV below the conduction-band bottom, so the donor level is at least that deep. The charge of −1 may not be stable at all, since the state at a charge of 0 may lie lower.", "Counting from the valence-band top, the study from r²SCAN's energies, in the same gap, has (+7/+3) unsettled at 0.80 eV; (+3/+1) unsettled at 0.97 eV; (+1/−1) unsettled at 1.01 eV.", "At a charge of −1, it has 6 O at 2.36 to 2.63 Å and 4 Nb at 2.41 to 2.74 Å, and one O atom has moved 1.3 Å away from it. At a charge of +1, it has 6 O at 2.37 to 2.68 Å and 3 Nb at 2.40 to 2.51 Å, and one O atom has moved 1.4 Å away from it. At a charge of +7, it has 3 Nb at 2.42 to 2.54 Å and 6 O at 2.65 to 2.89 Å, and one O atom has moved 2.4 Å away from it.", "At a charge of +5 it can rearrange, but the best such structure that was found misses being stable by 0.64 eV where it comes nearest: it has 6 O at 2.38 to 2.89 Å and 4 Nb at 2.49 to 2.67 Å, and 2 O atoms have moved 0.8 to 0.9 Å away from it.", "The defect's own relaxation in HSE06 gained 1.34 eV at +7, 1.22 eV at +5, 1.29 eV at +4, 0.05 eV at +3, 1.51 eV at +1 and 0.54 eV at −1.", "At a charge of +7 the correction for the cell's size is 0.2 eV. It takes the charge as a point, and hasn't been tested here at so high a charge, so what rests on that state is less sure than usual. No sure result came of the search for a distortion that traps an electron at a charge of +1, so a lower state at a charge of 0 may have been missed.", "These further numbers aren't settled. States at a charge of +6, +2 and 0 aren't counted, since a carrier is held only weakly or loosely, and a distortion that wasn't calculated might trap it. If they are counted, then by HSE06's own states, at +7, +6, +5, +4, +3, +2, +1, 0 and −1, the metastable (+3/+2) lies 0.63 eV below the conduction-band bottom, (+7/+1) lies 0.61 eV below the conduction-band bottom, the metastable (+7/+6) lies 0.36 eV below the conduction-band bottom, (+1/0) lies 0.02 eV inside the conduction band, the uncounted state at a charge of 0 misses being stable by 0.42 eV, the uncounted state at a charge of +2 misses being stable by 0.20 eV and the uncounted state at a charge of +6 misses being stable by 0.26 eV."], "on DD-RSH-CAM": ["The defect's levels aren't settled, since the perfect crystal itself gains by the distortion that the defect sets off. What follows is what came out all the same, and none of it is settled. Started from the distortion around one of the defect's states, the perfect supercell falls by 0.13 eV in PBEsol, and each state's energy may hold a gain of that kind.", "Our DFT code then relaxed the perfect cell and ten of the defect's structures in DD-RSH-CAM, on the same lattice. The perfect cell's atoms moved by up to 0.04 Å, which gained 0.40 eV, and the defect's structures were given the same moves beforehand. The valence-band top and the gap of 1.53 eV are DD-RSH-CAM's by our DFT code for the crystal's own cell, whose atoms were relaxed likewise, but on a k-mesh and with its symmetry kept. That narrowed the gap by 0.02 eV. DD-RSH-CAM's share of exact exchange falls from 100% at short range to 10% at long range, which is the inverse of the crystal's electronic permittivity, and is half way between at 0.3 Å. Where a band edge is made of d levels whose shell isn't full, DD-RSH-CAM's gap can be far too wide: by 1 to 3 eV in the monoxides from MnO to NiO (Liu et al., 2020, J. Phys.: Condens. Matter 32, 015502). In our tests it is 0.7 eV too wide in TiO₂, whose shell is empty, and in LiCoO₂, whose cobalt has no moment, it is 6.5 eV where HSE06 gives 4.2.", "At each structure's end our DFT code searched for a lower electronic state, with the net spin free. The atoms were held in that search, so it can miss a state that is lower only once they have moved. At a charge of +3 the state that counts is that search's, with opposed moments and no net spin, and lies 0.22 eV below the state with no net spin from which the search began, which is part of its gain on relaxing.", "At a charge of +3 the defect was also relaxed from the structure and spin that it has in HSE06, which gave no clearly lower state that it holds tightly.", "As the Fermi level rises through the gap, the defect's charge goes from +7 to +4, then +1, then −1. (+7/+4) isn't settled: at a charge of +6, its electron might trap itself in so polar a crystal, and no distortion that would trap it was calculated. Whatever that state's energy, the charges +7 and +5 cross 1.14 eV above the valence-band top and 0.39 eV below the conduction-band bottom. The charge of +4 may not be stable at all, since the state at a charge of +6 may lie lower. (+4/+1) isn't settled: at a charge of +2, its electron might trap itself in so polar a crystal, and no distortion that would trap it was calculated. The charge of +1 may not be stable at all, since the state at a charge of +2 may lie lower. (+1/−1) isn't settled: at a charge of 0, no sure result came of the search for a distortion that traps its electron. Whatever that state's energy, the charges +1 and −1 cross 1.16 eV above the valence-band top and 0.37 eV below the conduction-band bottom, so the donor level is at least that deep. The charge of −1 may not be stable at all, since the state at a charge of 0 may lie lower.", "Counting from the valence-band top, the study from r²SCAN's energies, in HSE06's gap of 1.5 eV, has (+7/+3) unsettled at 0.80 eV; (+3/+1) unsettled at 0.97 eV; (+1/−1) unsettled at 1.01 eV.", "At a charge of −1, it has 6 O at 2.36 to 2.63 Å and 4 Nb at 2.41 to 2.80 Å, and one O atom has moved 1.3 Å away from it. At a charge of +1, it has 6 O at 2.37 to 2.68 Å and 3 Nb at 2.39 to 2.52 Å, and one O atom has moved 1.5 Å away from it. At a charge of +4, with one unpaired electron and 50% of the atoms' spin on one Nb, it has 6 O at 2.38 to 2.66 Å and 3 Nb at 2.44 to 2.53 Å, and one O atom has moved 1.4 Å away from it. At a charge of +7, it has 3 Nb at 2.42 to 2.55 Å and 6 O at 2.66 to 2.89 Å, and one O atom has moved 2.4 Å away from it.", "At a charge of +5 it can rearrange, but the best such structure that was found misses being stable by 0.49 eV where it comes nearest: it has 5 O at 2.38 to 2.66 Å and 4 Nb at 2.47 to 2.73 Å, and 2 O atoms have moved 0.9 Å away from it.", "The defect's own relaxation in DD-RSH-CAM gained 1.68 eV at +7, 1.58 eV at +5, 1.59 eV at +4, 1.30 eV at +3, 1.72 eV at +1 and 0.78 eV at −1.", "At a charge of +7 the correction for the cell's size is 0.2 eV. It takes the charge as a point, and hasn't been tested here at so high a charge, so what rests on that state is less sure than usual. No sure result came of the search for a distortion that traps an electron at a charge of +1, so a lower state at a charge of 0 may have been missed.", "These further numbers aren't settled. States at a charge of +6, +2 and 0 aren't counted, since a carrier is held only weakly or loosely, and a distortion that wasn't calculated might trap it. If they are counted, then by DD-RSH-CAM's own states, at +7, +6, +5, +4, +3, +2, +1, 0 and −1, (+7/+4) lies 0.64 eV below the conduction-band bottom, (+4/+1) lies 0.61 eV below the conduction-band bottom, the metastable (+3/+2) lies 0.60 eV below the conduction-band bottom, the metastable (+7/+6) lies 0.58 eV below the conduction-band bottom, (+1/0) lies 0.01 eV inside the conduction band, the uncounted state at a charge of 0 misses being stable by 0.38 eV, the uncounted state at a charge of +2 misses being stable by 0.20 eV and the uncounted state at a charge of +6 misses being stable by 0.06 eV."]}, "run_times": ["HSE06 single point, with a search for lower states, in our DFT code (96 atoms): 24 s on one H100.", "HSE06 relaxation, with a search for lower states, in our DFT code (96 atoms): 22 s on one H200.", "HSE06 band edges of the host in our DFT code (48 atoms): 78 s on 16 vCPUs (AMD EPYC).", "HSE06 relaxation of the host's own cell in our DFT code (48 atoms): 531 s on 8 vCPUs (AMD EPYC).", "HSE06 band edges of the host in our DFT code (48 atoms): 174 s on 8 vCPUs (AMD EPYC).", "HSE06 relaxation, with a search for lower states, in our DFT code, 11 runs (96 to 97 atoms): 1,352 to 15,135 s each on 8 vCPUs (AMD EPYC, Intel Xeon).", "DD-RSH-CAM single point, with a search for lower states, in our DFT code (96 atoms): 1,135 s on 8 vCPUs (AMD EPYC).", "DD-RSH-CAM relaxation, with a search for lower states, in our DFT code, 12 runs (96 to 97 atoms): 818 to 23,880 s each on 8 vCPUs (AMD EPYC, Intel Xeon).", "DD-RSH-CAM band edges of the host in our DFT code (48 atoms): 197 s on 16 vCPUs (AMD EPYC).", "DD-RSH-CAM relaxation of the host's own cell in our DFT code (48 atoms): 778 s on 8 vCPUs (AMD EPYC).", "DD-RSH-CAM band edges of the host in our DFT code (48 atoms): 281 s on 8 vCPUs (AMD EPYC)."]}